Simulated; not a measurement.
{"formula": "SrMg5Zn2", "space_group": "Immm", "property": "Bader charges", "method": {"name": "r²SCAN, with Bader's analysis of the density", "program": "our DFT code", "known_error": "In our tests on over 100 crystals, our DFT code's and VASP's mean charges of an element differed by 0.01 e in the median, and by about 0.3 e at most, in perchlorates, where our DFT code's match a calculation with all the electrons."}, "notes": ["A Bader charge is not an oxidation state: in a salt it's usually smaller, and in an alloy it also counts how the atoms share the space.", "Our own script averages the atoms' charges, and gives any maximum of the density on a bond between two like atoms of a non-metal or metalloid to those atoms.", "Electrons between the atoms, as in an electride, count as an atom's unless the density has a maximum there."], "values": {"mean_charges_e": {"Sr": 1.33, "Mg": 1.01, "Zn": -3.19}, "mean_basin_volumes_Å3": {"Sr": 22.5, "Mg": 13.6, "Zn": 50.0}}, "structure": {"cell": {"a": 4.287, "b": 8.303, "c": 10.691}, "sites": [["Sr", "2a", 0, 0, 0], ["Mg", "2d", 0.5, 0, 0.5], ["Mg", "8l", 0, 0.1858, 0.3427], ["Zn", "4j", 0.5, 0, 0.2418]], "relaxed_in": "r²SCAN", "starting_structure": "a calculated one from the Alexandria database"}, "ground_state": {"method": "r²SCAN", "program": "our DFT code", "energy_above_hull_meV_per_atom": 0, "magnetic_order": "none"}, "run_times": {"this_property": ["Our DFT code, r²SCAN single point with Bader charges (8 atoms, 540 k-points): 24 s on 4 vCPUs (AMD EPYC)."]}}